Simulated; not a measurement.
{"formula": "CrN2", "space_group": "P-6m2", "property": "dielectric response", "method": {"name": "r²SCAN perturbation theory, at 0 K", "program": "dft", "known_error": "In our tests against measurements, in r²SCAN, electronic permittivities over 5, in transition metals' compounds, were typically 16% too high (12 crystals), and static ones from 20 to 40 were 16% off (20, mostly measured at room temperature)."}, "notes": ["In our tests on crystals that have gaps under 1.5 eV and no Pb or Bi, the electronic permittivity was up to 40% off.", "The indices and the reflectance, at normal incidence, hold well below the gap and above the vibrations, and the polarisability is by Clausius and Mossotti's relation. A single permittivity is a mean over directions, and the single index and the reflectance follow from the mean electronic permittivity. The principal indices are listed lowest first, and the birefringence is their spread.", "Tensors have x along a and y in the plane of a and b, and a Born tensor is that of the atom at its site's listed position, with a row for each direction of the field.", "The listed frequencies are harmonic, at Γ and transverse, with each degenerate set given once. Stability away from Γ wasn't calculated.", "The static permittivity is for a cell that keeps its shape, so it leaves out any part from a piezoelectric strain."], "caution": "Some of these results are doubtful; see the notes after them.", "values": {"static_permittivity": 21.0, "electronic_permittivity": 20.7, "ionic_permittivity": 0.34, "refractive_index": 4.55, "principal_refractive_indices": [4.523, 4.561, 4.561], "birefringence": 0.039, "reflectance_below_the_gap": 0.409, "electronic_polarisability_Å3_per_formula_unit": 4.83, "static_permittivity_tensor": [[21.2, 0, 0], [0, 21.2, 0], [0, 0, 20.7]], "electronic_permittivity_tensor": [[20.8, 0, 0], [0, 20.8, 0], [0, 0, 20.5]], "born_charges_e": [{"site": "Cr", "mean": -1.15, "tensor": [[-1.19, 0, 0], [0, -1.19, 0], [0, 0, -1.09]]}, {"site": "N", "mean": 0.58, "tensor": [[0.59, 0, 0], [0, 0.59, 0], [0, 0, 0.55]]}], "infrared_active_frequencies_cm-1": [634, 824], "permittivity_that_each_adds": [0.27, 0.07], "other_optical_frequencies_cm-1": [638, 1157], "highest_polar_longitudinal_frequency_cm-1": 828}, "structure": {"cell": {"a": 2.707, "c": 3.678}, "sites": [["Cr", "1a", 0, 0, 0], ["N", "2h", "1/3", "2/3", 0.3169]], "relaxed_in": "r²SCAN", "starting_structure": "a calculated one from the Alexandria database"}, "ground_state": {"method": "r²SCAN", "program": "dft", "energy_above_hull_meV_per_atom": 254, "magnetic_order": "none"}, "notes_on_the_results": {"notes": ["The k-mesh may be coarse for the vibrations. It wasn't refined further, since a small error in their forces would change the static permittivity by under 4%.", "The least direct gap is only 0.93 eV in r²SCAN, whose gaps are usually too narrow, so the electronic permittivity and the figures that grow with it may be too large. In our tests r²SCAN's ε∞ was 7% above measurement in GaAs, but 29% in Cu₂O, whose band edge has d states.", "Of the 0.34 that the ions add to the mean permittivity, 0.27 comes from the vibration at 634 cm⁻¹ (kinetic energy 65% N and 35% Cr) and 0.07 from that at 824 cm⁻¹ (65% N and 35% Cr). The polar vibrations' mean frequency, weighted by what each adds and taken over inverse squares, is 662 cm⁻¹.", "The lowest optical vibration's kinetic energy is 65% N and 35% Cr, and the highest one's 100% N.", "The remaining notes are on the crystal's structure and ground state.", "Another structure of this formula, one built by analogy in space group P6_3/mmc, lies 18 meV per atom below the crystal.", "At its size, the gap in r²SCAN is typically 20 to 40% too narrow, by our tests, and can be under half the real one."]}, "run_times": {"this_property": ["r²SCAN DFPT Γ-point phonons, permittivity and Born charges with their ground state (3 atoms, 1,296 k-points, further k-points of its own for the field's response): 13 s on 4 vCPUs (AMD EPYC)."]}}